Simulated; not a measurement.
{"formula": "TiO(SO4)·H2O", "space_group": "P2_12_12_1", "property": "lattice thermal conductivity", "of": {"temperature_K": 300}, "method": {"name": "the phonons' Boltzmann equation with three-phonon, four-phonon and isotope scattering, and wave-like tunnelling between branches, on forces from r²SCAN", "program": "The DFT code, phono3py 4.13 and FourPhonon 1.3, with our own scripts for the force constants", "known_error": "In our tests near 300 K, some in PBEsol, crystals that were too anharmonic for this method or had imaginary modes came out at 0.3 to 4 times the measured value."}, "notes": ["The crystal is taken as perfectly ordered, and any mixing of its elements on one kind of site, as in a solid solution, would usually lower the conductivity, and greatly if their masses differ widely.", "An element's sites are numbered in the order in which the structure lists them.", "Wavevectors q are in the reciprocal axes of the conventional cell.", "The remaining notes are on the crystal's structure and ground state.", "In a wide-gap oxide of Ti, V, Nb, Ta, Mo or W, the gap in r²SCAN is typically 0 to 15% below the measured edge of absorption, by our tests."], "caution": "Some of these results are doubtful; see the notes after them.", "values": {"conductivity_W_per_m_K": null}, "structure": {"cell": {"a": 5.1, "b": 8.654, "c": 9.822}, "sites": [["Ti", "4a", 0.2437, 0.2114, 0.3794], ["H", "4a", 0.0727, 0.0752, 0.9502], ["H", "4a", 0.1143, 0.9274, 0.4689], ["S", "4a", 0.2334, 0.5847, 0.3241], ["O", "4a", 0.0342, 0.1374, 0.2108], ["O", "4a", 0.0399, 0.7321, 0.0212], ["O", "4a", 0.0728, 0.337, 0.738], ["O", "4a", 0.2193, 0.3876, 0.9685], ["O", "4a", 0.2348, 0.0226, 0.9256], ["O", "4a", 0.251, 0.5845, 0.7922]], "relaxed_in": "r²SCAN", "starting_structure": "a calculated one from the Materials Project"}, "ground_state": {"method": "r²SCAN", "program": "dft", "energy_above_hull_meV_per_atom": 0, "magnetic_order": "none"}, "notes_on_the_results": {"notes": ["The conductivity isn't settled, since the calculation gives its phonons a mean width of 24.4% of their frequencies, counting none as over 100%, which is too wide for the method, whose limit is 8%. That width may be the method's error, since the crystal has stiff bonds, with phonons up to 3595 cm⁻¹, and where such bonds swing, as in a molecular ion, this method can overstate four-phonon scattering. Without four-phonon scattering, whose calculated rates are unsure once they are so high, the mean width would be 5.9%. The fitted force constants give no imaginary phonon.", "The solution itself came to 1.45 W/(m K), as a mean over directions. That and the figures below may be far off, and count as no values. In our tests, crystals that were too anharmonic mostly came out at 0.4 to 0.9 times their measured conductivities, but CuI at 4 times. The force constants were fitted to the forces in 70 randomly displaced supercells, with Born charges found by perturbation theory with r²SCAN.", "By direction, the solution came to 2.08 W/(m K) along a, 1.24 along b and 1.04 along c.", "The heat capacity is 2.28 MJ/(m³ K). In displacements as large as classical thermal motion's, the cubic forces are 15% of the harmonic ones. The strongest bonds set that figure, which says little of a loosely held atom. Over all the modes, most of which carry little heat, the phonons' widths are on average 24.4% of their frequencies, and would be 5.9% without four-phonon scattering. Four-phonon collisions make 51% of the scattering of those that carry the heat.", "Half of the heat is carried by phonons below 79 cm⁻¹, and nine tenths below 679, in a spectrum that reaches 3595 and whose widest gap runs from 1598 to 3437. Half is carried by free paths of over 0.70 nm, in modes that hold 3.4% of the heat capacity. Half is carried by phonons that are faster than 2.3 km/s, and half by those that live longer than 0.34 ps. These medians follow whichever modes still carry the heat, so more scattering can raise them. Those figures are of the mean over directions. In the worst one, half of the heat is carried by modes that hold 0.51% of the heat capacity, and the carriers' velocities have a median component that way of 1.4 km/s, and their lifetimes a median of 0.40 ps. In the best, those are 3.5%, 2.0 km/s and 0.30 ps.", "By frequency, in steps of 100 cm⁻¹ from zero, the shares of the heat are 54, 16, 11, 8, 1, 0, 1, 1 and 4%, with 4% above 900. By branch, counted from the lowest at each wavevector, the first 6 carry 9, 15, 14, 7, 2 and 1%, and the other 114 together 50%.", "These are the 8 modes with the largest shares of the heat on this mesh of 105 wavevectors, each with its number of equivalent wavevectors, its frequency, speed and lifetime, and their joint share: branch 3 at q = (0, 1/5, 0), ×2, 44 cm⁻¹, 5.0 km/s, 3.5 ps, 8.4%; branch 2 at q = (0, 1/5, 0), ×2, 28 cm⁻¹, 3.3 km/s, 3.6 ps, 3.8%; branch 2 at q = (1/7, 1/5, 0), ×4, 41 cm⁻¹, 3.0 km/s, 1.7 ps, 3.1%; branch 2 at q = (0, 0, 1/3), ×2, 36 cm⁻¹, 3.0 km/s, 1.4 ps, 2.1%; branch 1 at q = (1/7, 0, 0), ×2, 31 cm⁻¹, 3.3 km/s, 1.3 ps, 1.7%; branch 1 at q = (0, 1/5, 1/3), ×4, 40 cm⁻¹, 2.5 km/s, 1.00 ps, 1.6%; branch 4 at q = (1/7, 0, 0), ×2, 60 cm⁻¹, 5.1 km/s, 0.45 ps, 1.5%; branch 4 at q = (1/7, 1/5, 0), ×4, 64 cm⁻¹, 2.8 km/s, 1.2 ps, 1.4%. The modes nearest Γ also stand for the longer waves that the mesh misses, so their shares, and those of the lowest frequencies, depend on the mesh. The four-phonon rates are sampled at random, so the lifetime and share of a mode that is scattered mostly that way can be far off.", "It would be 29% higher without four-phonon scattering, the same with one isotope of each element, and the same by relaxation times, which treat every collision as resisting the flow. Tunnelling between modes gives 82% of it, or 1.2 W/(m K), which is left out of the shares of the heat above. In grains of 100 nm, whose walls scatter every phonon, it is 1.44 W/(m K), or 99% as much. That includes 1.2 W/(m K) of tunnelling, which was calculated again with the walls' scattering added to the modes' widths. Of the heat in those grains, tunnelling aside, half is carried below 84 cm⁻¹ and nine tenths below 689, and the lowest three branches carry 37%. With tunnelling, the conductivity within such a grain is 2.07 W/(m K) along a, 1.23 along b and 1.04 along c. Tunnelling isn't calculated again for the mean values without four-phonon scattering and with one isotope of each element, but is held at 1.2 W/(m K).", "By the fitted force constants, the lowest optical mode at Γ is 30 cm⁻¹, with 95% of its kinetic energy on O (32% on O6 and 18% on O2); and the lowest mode of the waves that double the cell, at q = (0, 0, 1/2), is 40 cm⁻¹, moving the atoms mostly along b, with 63% of its kinetic energy on O (15% on O6 and 12% on O1), 21% on Ti and 15% on S. Under 40 cm⁻¹ the fit can be off by tens of cm⁻¹, and can hide a weak instability. A mode can be low because its atoms are heavy, so these shares needn't show which atom is held most loosely.", "At 300 K its phonons are strongly damped. Heat then also shifts their frequencies, which is left out, and can change the value by a third or more. The widths and the four-phonon share may be too high, and the conductivity too low, since the crystal has stiff bonds, with phonons up to 3595 cm⁻¹, and where such bonds swing, as in a molecular ion, this method can overstate four-phonon scattering. Hydrogen's zero-point motion is large, and its effect on the force constants is left out. In our test, r²SCAN gave LiH 1.5 times its measured conductivity, and NaH 3 times a pressed pellet's.", "A separate calculation of its harmonic spectrum, by frozen waves, found no imaginary mode at its own wavevectors."]}, "run_times": {"this_property": ["Drawing of randomly displaced supercells: 5 s on 4 vCPUs (AMD EPYC).", "r²SCAN single point, 74 runs: from 11 s (120 atoms, 3 k-points) to 84 s (200 atoms, 2 k-points) on 16 vCPUs (Intel Xeon), summing to 37 min.", "r²SCAN DFPT permittivity and Born charges with their ground state (40 atoms, 24 k-points, further k-points of its own for the field's response): 38 s on 16 vCPUs (AMD EPYC).", "phono3py and FourPhonon, phonon Boltzmann transport with three-phonon scattering and randomly sampled four-phonon processes, after a fit of force constants to given forces (40 atoms, 105 three-phonon q-points): 14 min on 16 vCPUs (AMD EPYC).", "Together these used 14 vCPU-hours."]}}